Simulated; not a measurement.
{"material": "amorphous SiO₂/largely crystalline HfO₂ with an oxide layer of 75% Ho and 25% Ce", "family": "dipole layers between amorphous silica and largely crystalline hafnia", "design": {"dopant": "Ho", "codopant": "Ce", "share": 25}, "added_cations_1e14_per_cm2": {"Ce": 1.81, "Ho": 5.44}, "method": "Learned potentials made this structure. NEP89 quenched the two films, and PET-MAD relaxed them, and then, with every mass set to 25 u, melted the middle of the stack at 5000 K, held it at 3200 K for 4.5 ps, cooled it to 1400 K in 9 ps and then to 100 K, and relaxed it. r²SCAN in our DFT code at 500 eV (PAW, Γ point, dipole correction) then relaxed it for up to 12 steps, towards 0.12 eV/Å. Atoms tagged 0 stayed where the potentials put them, and those tagged 2 moved as one body. The undoped stacks' and crystalline oxides' values were calculated beforehand in our DFT code, with the same PAW files. A threshold shift is the vacuum step of a blank, which is the same stack with a layer of HfO₂, less this stack's. The learned potential is poor for open 4f shells, so it melted Y in place of Ho, and only the DFT relaxation tells the two apart. There Ho is trivalent, with its 4f electrons held in the core, so their levels are left out of the gap.", "check_against_measurements": "This method missed its check: for six elements, differences between mean shifts were 0.32 V off, where 0.25 was allowed and predicting no change gives 0.44. That supports a large change's direction, and not its size. The other quantities are unchecked. No measured shift was compared for Ce. No measured shift was compared for Ho.", "limits": "There is no silicon channel, gate metal or fixed charge, and the layer was put at the interface by hand. The potentials have no explicit long-range electrostatics. PET-MAD's energies favour large dipoles more than r²SCAN's do, so it probably exaggerates differences between layers. The slab's free faces can set its gap. The melt's height is fixed by an assumed volume for each oxide, which the added thickness mostly repeats.", "note": "This is one small glass. Its step scatters from glass to glass by 0.6 to 1.2 V, depending on the layer, so only the mean of many is a prediction. A state's shares are as our DFT code divides it among the atoms, and another division would give other shares.", "caution": "Some of these results are doubtful; see the notes after them.", "zero_of_the_shifts": "The blank only adds HfO₂ to HfO₂, which should shift nothing, yet its vacuum step lies 0.26 ± 0.05 V from that of the stack with no layer, for an unknown cause. So the zero of these shifts is unsure by about that much, and those from the blank were mostly more negative than the measured ones.", "threshold_shift_of_all_cells_V": {"mean": -0.411, "standard_error": 0.067, "cells": 126, "mean_from_the_stack_with_no_layer": -0.133}, "r2SCAN": {"vacuum_step_hafnia_less_silica_eV": 0.158, "slab_gap_eV": 0.303, "highest_filled_state_shares": {"Si": 0.0, "O": 0.95, "Hf": 0.05, "Ho": 0.0, "Ce": 0.0}, "lowest_empty_state_shares": {"Si": 0.0, "O": 0.04, "Hf": 0.0, "Ho": 0.0, "Ce": 0.95}, "threshold_shift_V": -2.463, "largest_force_left_eV_per_angstrom": 0.083, "dopants": {"Ce": {"effective_coordination_number": 5.85, "oxygen_bond_angstrom": 2.276, "share_of_its_oxygens_on_Si": 0.67, "share_of_its_oxygens_on_Hf": 0.4}, "Ho": {"effective_coordination_number": 5.19, "oxygen_bond_angstrom": 2.249, "share_of_its_oxygens_on_Si": 0.56, "share_of_its_oxygens_on_Hf": 0.48}}, "Si_O_Si_bridges": 39, "oxygens_on_one_Si": 18, "O_O_bonds": 0}, "structure_from_the_learned_potentials": {"cell_angstrom": [10.5, 10.5, 29.0], "elements": "Si O Si Si Si O O Si O O Si O O O O O Si O Si O O O O Si O Si Si O O O O Si O O O Si Si Si O O O Si Si Si Si O Si O O O O O O Si O O Si O O O O O O O O O Si O O Si O O Hf Hf O O O O Hf O Hf O O O O O O O Hf O O O O Hf Hf O O O Hf Hf O O Hf Hf O O O Hf O O O O O O O Hf Hf O Hf O O O O O O O O Hf O Hf O Hf Hf O O Hf O Hf O Hf O Hf Hf O O O Ho Ho Ce Ho O O O O Ho O O Ho O O O Ce O Ho O", "tags": "000101000001100001110101011000110100001110110110101011000011010011101011212221211122111211212222122122212211221122212211112211121211211221221111111111111111111111111", "positions_angstrom": [[4.517, 4.554, 6.006], [3.075, 4.313, 6.699], [4.161, 9.939, 6.023], [8.934, 0.382, 14.097], [8.043, 7.101, 6.089], [4.146, 0.778, 10.101], [4.951, 3.144, 5.35], [3.866, 0.668, 8.504], [1.1, 3.578, 8.366], [8.564, 9.489, 8.455], [5.426, 1.963, 6.367], [10.349, 10.391, 13.406], [2.174, 9.995, 14.493], [9.339, 2.092, 8.094], [1.422, 2.11, 6.259], [8.844, 5.83, 5.492], [1.598, 0.598, 6.84], [7.947, 9.601, 14.005], [5.146, 5.348, 10.707], [8.35, 1.05, 10.418], [9.036, 8.365, 6.151], [4.749, 9.252, 11.824], [6.899, 2.22, 6.932], [0.463, 6.894, 14.804], [2.257, 0.732, 8.318], [5.313, 0.045, 11.06], [8.06, 9.996, 9.958], [7.51, 6.721, 7.586], [4.508, 1.939, 7.72], [8.569, 0.456, 6.198], [2.539, 5.762, 13.203], [2.913, 8.69, 15.111], [5.689, 4.797, 7.113], [4.016, 4.859, 15.78], [2.621, 10.382, 5.804], [6.006, 6.187, 7.885], [9.541, 4.578, 6.208], [8.461, 1.982, 6.713], [6.395, 10.053, 9.986], [5.731, 6.193, 9.456], [8.538, 8.888, 11.004], [9.264, 9.726, 6.987], [4.051, 7.907, 12.323], [1.615, 6.628, 12.232], [1.624, 3.633, 6.813], [2.582, 7.796, 11.634], [1.341, 0.587, 13.552], [5.227, 0.574, 5.552], [5.649, 1.23, 12.145], [0.638, 4.596, 5.949], [3.555, 9.319, 16.451], [5.017, 7.252, 7.164], [1.213, 3.496, 12.142], [7.625, 0.859, 16.499], [9.304, 4.631, 7.841], [4.519, 5.859, 5.015], [5.155, 7.275, 5.538], [0.322, 10.137, 7.032], [1.119, 1.807, 14.611], [4.938, 6.554, 11.946], [6.736, 7.377, 5.154], [9.486, 7.395, 15.2], [4.384, 8.617, 5.117], [4.37, 9.854, 7.663], [0.449, 7.355, 13.174], [9.791, 3.642, 10.304], [0.028, 4.414, 11.594], [8.979, 3.137, 5.691], [8.443, 1.711, 13.297], [10.008, 3.449, 8.726], [6.332, 4.347, 11.194], [0.686, 5.844, 11.143], [3.741, 2.786, 22.465], [1.831, 6.35, 19.634], [8.984, 1.375, 21.979], [3.743, 1.413, 23.939], [1.994, 3.903, 22.162], [4.056, 5.5, 19.103], [0.242, 2.789, 22.46], [7.137, 2.474, 20.341], [5.382, 1.9, 19.51], [2.329, 7.512, 18.201], [5.49, 1.375, 21.979], [3.739, 6.673, 23.91], [0.634, 1.837, 18.077], [0.269, 7.609, 20.336], [7.692, 1.782, 17.84], [1.996, 9.16, 22.151], [5.535, 6.585, 19.799], [1.938, 4.263, 18.994], [7.242, 4.234, 23.983], [0.003, 5.794, 18.627], [3.738, 4.231, 23.985], [0.245, 8.043, 22.431], [5.49, 5.381, 23.549], [8.99, 3.9, 22.168], [3.768, 2.596, 20.415], [3.748, 9.469, 23.969], [8.994, 0.119, 23.557], [3.662, 8.933, 18.548], [5.49, 3.901, 22.173], [0.244, 4.234, 23.978], [7.244, 8.04, 22.435], [3.645, 4.098, 17.665], [0.241, 6.673, 23.903], [5.487, 6.628, 21.957], [8.66, 10.352, 19.522], [9.039, 6.76, 19.661], [5.499, 9.158, 22.154], [1.994, 6.633, 21.953], [2.422, 10.42, 19.039], [4.09, 3.505, 13.093], [7.239, 1.415, 23.94], [0.246, 9.471, 23.969], [0.244, 1.414, 23.93], [8.962, 1.757, 19.787], [3.746, 8.041, 22.432], [7.239, 6.674, 23.911], [7.487, 4.093, 17.818], [7.116, 5.516, 16.386], [9.048, 0.781, 15.68], [7.18, 6.682, 13.972], [8.986, 6.63, 21.953], [7.248, 9.47, 23.974], [9.079, 3.665, 19.013], [7.25, 5.526, 19.298], [3.474, 2.07, 18.06], [1.993, 5.381, 23.541], [8.456, 7.835, 18.103], [7.239, 2.787, 22.466], [0.268, 2.395, 20.459], [7.147, 9.33, 18.883], [8.991, 5.381, 23.544], [3.834, 7.871, 20.313], [7.232, 7.91, 20.363], [5.497, 0.119, 23.558], [1.998, 1.377, 21.977], [0.213, 3.85, 17.818], [8.994, 9.158, 22.152], [1.997, 0.119, 23.555], [7.214, 9.823, 16.887], [2.03, 1.754, 19.691], [5.354, 2.112, 14.088], [5.559, 7.903, 18.243], [2.214, 0.94, 12.282], [5.586, 3.429, 18.114], [8.677, 7.966, 12.876], [5.267, 5.46, 14.073], [7.749, 2.752, 11.628], [2.233, 1.089, 16.521], [1.868, 3.563, 16.545], [6.599, 3.726, 13.987], [9.137, 3.838, 16.5], [1.775, 7.581, 15.437], [3.092, 2.72, 11.298], [6.482, 1.393, 15.511], [5.397, 10.453, 19.109], [7.519, 7.717, 16.1], [0.401, 5.293, 14.889], [9.226, 4.568, 12.539], [3.8, 4.57, 10.404], [2.248, 3.842, 14.465], [3.739, 1.99, 15.181], [8.533, 4.805, 14.697], [3.982, 8.02, 13.994]]}, "structure_after_r2SCAN": {"cell_angstrom": [10.5, 10.5, 29.0], "elements": "Si O Si Si Si O O Si O O Si O O O O O Si O Si O O O O Si O Si Si O O O O Si O O O Si Si Si O O O Si Si Si Si O Si O O O O O O Si O O Si O O O O O O O O O Si O O Si O O Hf Hf O O O O Hf O Hf O O O O O O O Hf O O O O Hf Hf O O O Hf Hf O O Hf Hf O O O Hf O O O O O O O Hf Hf O Hf O O O O O O O O Hf O Hf O Hf Hf O O Hf O Hf O Hf O Hf Hf O O O Ho Ho Ce Ho O O O O Ho O O Ho O O O Ce O Ho O", "tags": "000101000001100001110101011000110100001110110110101011000011010011101011212221211122111211212222122122212211221122212211112211121211211221221111111111111111111111111", "positions_angstrom": [[4.517, 4.554, 6.006], [3.075, 4.313, 6.699], [4.161, 9.939, 6.023], [9.103, 0.016, 13.989], [8.043, 7.101, 6.089], [4.209, 0.668, 10.089], [4.951, 3.144, 5.35], [3.866, 0.668, 8.504], [1.1, 3.578, 8.366], [8.564, 9.489, 8.455], [5.426, 1.963, 6.367], [10.529, 10.156, 13.262], [2.265, 9.654, 14.476], [9.339, 2.092, 8.094], [1.422, 2.11, 6.259], [8.844, 5.83, 5.492], [1.598, 0.598, 6.84], [8.149, 9.223, 13.856], [5.245, 5.163, 10.682], [8.368, 0.834, 10.483], [9.036, 8.365, 6.151], [4.735, 9.025, 11.774], [6.899, 2.22, 6.932], [0.525, 6.511, 14.786], [2.257, 0.732, 8.318], [5.327, -0.176, 11.042], [8.073, 9.788, 10.0], [7.51, 6.721, 7.586], [4.508, 1.939, 7.72], [8.569, 0.456, 6.198], [2.635, 5.433, 13.154], [2.975, 8.336, 15.093], [5.689, 4.797, 7.113], [4.196, 4.441, 15.709], [2.621, 10.382, 5.804], [6.006, 6.187, 7.885], [9.541, 4.578, 6.208], [8.461, 1.982, 6.713], [6.409, 9.842, 9.97], [5.763, 6.095, 9.456], [8.524, 8.613, 10.983], [9.264, 9.726, 6.987], [4.098, 7.656, 12.307], [1.694, 6.331, 12.233], [1.624, 3.633, 6.813], [2.625, 7.519, 11.629], [1.514, 0.296, 13.527], [5.227, 0.574, 5.552], [5.741, 0.957, 12.142], [0.638, 4.596, 5.949], [3.642, 8.926, 16.433], [5.017, 7.252, 7.164], [1.284, 3.17, 12.074], [7.8, 0.365, 16.427], [9.304, 4.631, 7.841], [4.519, 5.859, 5.015], [5.155, 7.275, 5.538], [0.322, 10.137, 7.032], [1.29, 1.482, 14.618], [5.006, 6.324, 11.932], [6.736, 7.377, 5.154], [9.5, 6.862, 15.167], [4.384, 8.617, 5.117], [4.37, 9.854, 7.663], [0.496, 7.018, 13.173], [9.784, 3.499, 10.303], [0.108, 4.135, 11.609], [8.979, 3.137, 5.691], [8.543, 1.375, 13.271], [10.008, 3.449, 8.726], [6.458, 4.221, 11.219], [0.761, 5.557, 11.138], [3.96, 2.229, 22.426], [2.048, 5.84, 19.614], [9.203, 0.818, 21.941], [3.962, 0.856, 23.901], [2.212, 3.347, 22.124], [4.308, 4.984, 19.046], [0.461, 2.232, 22.422], [7.334, 1.933, 20.289], [5.585, 1.364, 19.46], [2.554, 6.974, 18.156], [5.708, 0.818, 21.94], [3.958, 6.116, 23.872], [0.887, 1.326, 18.02], [0.492, 7.104, 20.292], [7.878, 1.275, 17.772], [2.215, 8.603, 22.112], [5.763, 6.075, 19.764], [2.169, 3.774, 18.97], [7.46, 3.677, 23.945], [0.194, 5.263, 18.638], [3.957, 3.674, 23.947], [0.463, 7.487, 22.393], [5.708, 4.825, 23.51], [9.209, 3.344, 22.13], [3.99, 2.058, 20.375], [3.966, 8.913, 23.931], [9.213, -0.438, 23.518], [3.871, 8.414, 18.507], [5.708, 3.344, 22.135], [0.462, 3.677, 23.939], [7.463, 7.483, 22.397], [3.864, 3.61, 17.63], [0.459, 6.116, 23.864], [5.706, 6.072, 21.918], [8.895, 9.822, 19.435], [9.256, 6.275, 19.632], [5.717, 8.601, 22.116], [2.212, 6.076, 21.914], [2.656, 9.884, 19.051], [4.243, 3.195, 13.087], [7.457, 0.859, 23.902], [0.464, 8.914, 23.931], [0.462, 0.858, 23.892], [9.166, 1.21, 19.782], [3.964, 7.484, 22.394], [7.457, 6.117, 23.873], [7.693, 3.572, 17.816], [7.285, 5.008, 16.399], [9.216, 0.334, 15.591], [7.221, 6.305, 13.979], [9.204, 6.073, 21.915], [7.467, 8.914, 23.936], [9.281, 3.1, 18.99], [7.478, 5.008, 19.278], [3.668, 1.576, 18.018], [2.212, 4.825, 23.503], [8.646, 7.316, 18.049], [7.458, 2.23, 22.428], [0.483, 1.856, 20.405], [7.362, 8.828, 18.832], [9.21, 4.824, 23.505], [4.062, 7.342, 20.258], [7.433, 7.408, 20.31], [5.715, -0.438, 23.52], [2.216, 0.82, 21.939], [0.416, 3.337, 17.842], [9.212, 8.602, 22.113], [2.216, -0.438, 23.517], [7.41, 9.329, 16.817], [2.254, 1.211, 19.671], [5.495, 1.749, 14.107], [5.786, 7.378, 18.15], [2.454, 0.69, 12.315], [5.789, 2.911, 18.066], [8.682, 7.526, 12.812], [5.389, 5.063, 13.953], [7.825, 2.526, 11.7], [2.41, 0.665, 16.491], [2.066, 3.141, 16.543], [6.768, 3.354, 13.944], [9.357, 3.399, 16.486], [1.808, 7.254, 15.418], [3.217, 2.51, 11.338], [6.648, 0.912, 15.442], [5.606, 9.921, 19.051], [7.557, 7.183, 16.156], [0.555, 4.905, 14.855], [9.33, 4.262, 12.588], [3.94, 4.318, 10.375], [2.388, 3.502, 14.495], [3.905, 1.616, 15.181], [8.693, 4.445, 14.767], [4.043, 7.718, 13.966]]}, "notes_on_the_results": {"known_limit": "Where our DFT code holds a lanthanide's 4f shell in the core, it uses pslibrary's PAW files with an added f projector. That projector was set by agreement with VASP, so a repeat in VASP isn't wholly independent. "}, "run_times": ["melt and quench of 2 cells with the learned potential PET-MAD, 64 runs (165 atoms): 2,097 to 5,542 s each on 4 vCPUs (AMD EPYC, Intel Xeon).", "r²SCAN relaxation in our DFT code, 128 runs (165 atoms): 341 to 6,477 s each on 16 vCPUs (AMD EPYC, Intel Xeon).", "HSE06 single point in our DFT code, 4 runs (165 atoms): 601 to 777 s each on 16 vCPUs (AMD EPYC)."]}